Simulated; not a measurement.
{"formula": "Rb3Co2PaO6", "space_group": "C2/m", "property": "electric field gradients and quadrupole couplings", "method": {"name": "r²SCAN+U (U = 2.3 eV on Co)", "program": "dft", "known_error": "In our tests on 74 crystals, none a known magnet or with a U, 83 quadrupole couplings lay typically 10% from the measured ones, but small ones can be far off, and in four salts with nearly degenerate d orbitals Fe's Mössbauer splittings were mostly 1.6 to 3 times too large."}, "notes": ["The gradients are for atoms at rest. Vzz is the tensor's principal value of largest size. A coupling is the size of eQVzz/h, for the isotope's tabulated quadrupole moment Q (Stone, IAEA, INDC(NDS)-0833, 2021). A site's number counts its element's sites in the structure's order.", "Spin–orbit coupling is left out, which can move the gradients at and beside Pa. In our tests it moved some heavy elements' by next to nothing, and Bi's in Bi₂Se₃ by over half.", "The gradients are those of the magnetic state, whose order, uneven filling of the orbitals or slight distortion can give a site a gradient or an asymmetry that the structure's symmetry forbids. Where it makes a site's atoms differ, the largest is given. An NQR line leaves out the hyperfine field of that order, which would split it.", "The remaining notes are on the crystal's structure and ground state.", "Few compounds of Pa have been made, so a missing competing phase is likelier than usual.", "In our tests on oxides, the gap in r²SCAN with a U missed measured ones by 0.5 eV on average, and was about as often too wide as too narrow.", "r²SCAN+U can choose the wrong magnetic order, or give one to a crystal that really has none."], "caution": "The crystal's structure or ground state is in some doubt; see the notes after the results.", "values": {"sites": {"Rb1": {"Vzz_1e21_V_per_m2": -16.1, "asymmetry": 0.05, "isotope": "87Rb", "quadrupole_coupling_size_MHz": 52.0, "highest_NQR_line_MHz": 26.0}, "Rb2": {"Vzz_1e21_V_per_m2": -16.0, "asymmetry": 0.02, "isotope": "87Rb", "quadrupole_coupling_size_MHz": 51.7, "highest_NQR_line_MHz": 25.8}, "Co": {"Vzz_1e21_V_per_m2": 8.01, "asymmetry": 0.05, "Vzz_axis": "at 60° to its shortest bond (to O)", "isotope": "59Co", "quadrupole_coupling_size_MHz": 81.4, "highest_NQR_line_MHz": 17.4}, "Pa": {"Vzz_1e21_V_per_m2": null}, "O1": {"Vzz_1e21_V_per_m2": -3.01, "asymmetry": 0.0, "isotope": "17O", "quadrupole_coupling_size_MHz": 1.86, "highest_NQR_line_MHz": 0.559}, "O2": {"Vzz_1e21_V_per_m2": -2.95, "asymmetry": 0.1, "isotope": "17O", "quadrupole_coupling_size_MHz": 1.83, "highest_NQR_line_MHz": 0.547}}}, "structure": {"cell": {"a": 5.702, "b": 9.924, "c": 6.705, "beta": 106.24}, "sites": [["Rb", "2a", 0, 0, 0], ["Rb", "4g", 0, 0.3266, 0], ["Co", "4h", 0, 0.1668, 0.5], ["Pa", "2d", 0, 0.5, 0.5], ["O", "4i", 0.2278, 0, 0.6762], ["O", "8j", 0.225, 0.3343, 0.6733]], "relaxed_in": "r²SCAN+U (U = 2.3 eV on Co)", "starting_structure": "a calculated one from the Alexandria database"}, "ground_state": {"method": "r²SCAN+U", "program": "dft", "energy_above_hull_meV_per_atom": 101, "magnetic_order": "ferromagnetic", "kind_of_order_is_decided_in_this_method": false}, "notes_on_the_results": {"notes": ["In 10²¹ V/m², Vzz comes out as +59.1 (asymmetry 0.01) at Pa. That isn't given as a value, since the f shell may be partly filled, and this calculation can't be relied on for which of its orbitals are filled.", "By Löwdin's projections, Co's d orbitals hold 7.23 electrons, and dxy + dx²−y² − (dxz + dyz)/2 − dz² is +0.24, with z along the axis of Vzz. These counts move charge from anions to cations, so they compare only between sites with like neighbours, and to about 0.03 electron. A positive imbalance makes Vzz more positive, but uneven p orbitals, which aren't counted, often outweigh it.", "The remaining notes are on the crystal's structure and ground state.", "The magnetic order is undecided, since the lowest states are too close to rank with confidence.", "The electrons with a U may settle in several states, and this is the lowest that a search found in this cell."]}, "run_times": {"this_property": ["r²SCAN+U single point with electric field gradients (12 atoms, 240 k-points, spin-polarised): 32 s on 16 vCPUs (Intel Xeon).", "r²SCAN+U single point (12 atoms, 240 k-points, spin-polarised): 35 s on 16 vCPUs (Intel Xeon).", "Together these used 18 vCPU-minutes."]}}